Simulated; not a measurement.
{"fragment": "SiHF", "formula": "SiHF", "face": "NiSi(111)", "about": "Part of a network of reactions for the thermal atomic layer deposition of NiSi on itself. The slab was cut from the crystal at rev-vdW-DF2's lattice (a = 5.156, b = 3.364, c = 5.600 Å), and is 8.2 Å thick, with its lowest 57% of atoms held and Ni and Si outermost. In rev-vdW-DF2 it had the lowest surface energy, by only 1 to 3%, of 39 endings of 9 low-index faces that aren't polar, each in its smallest cell, at chemical potentials midway between those of the film's equilibria with its two neighbouring solids. In rev-vdW-DF2's tests of this slab with Cl, CO and an adatom, a finer k-mesh than the energies' moved an energy of adsorption by up to 0.01 eV (0.8%), a wider cell (where the site was the same) by 0.009 eV (0.7%), and more held layers by 0.03 eV (2.3%), where the percentages are of those energies' mean size.", "method": "Plane-wave PAW DFT. rev-vdW-DF2 made the structures and vibrations, from starts that learned potentials proposed, and r²SCAN+rVV10, optB88-vdW and RPBE are single points on those structures. optB88-vdW is close kin to rev-vdW-DF2, so their agreement shows little, and RPBE has no dispersion, so it binds large fragments too weakly. A star marks what is adsorbed. Each fragment is alone in its cell on a clean face, where a film that grows is crowded and rough. Energies are electronic, with no zero-point energy unless they say so. The slab is Ni42Si48, with its lowest 51 atoms held, in a cell of 1.16 nm² by 25 Å, with a dipole correction. Its k-mesh is 2×2 shifted for structures and 3×3 shifted for energies, which are extrapolated from a Gaussian smearing of 0.2 eV. Each energy had a search for lower electronic states. rev-vdW-DF2's also tested for a magnet, and the other methods have spin only where it found one. Free molecules and solids were relaxed in rev-vdW-DF2 too, in cells and meshes of their own, and each method has one cutoff for them and the slab. Atoms count as bonded within 1.22 times the sum of their covalent radii plus 0.1 Å, and hollows of different stacking aren't told apart. Wavenumbers are with the slab held still, so by the reduced mass the stretch of a bond to one of its atoms is too low, by up to about half where that atom is much the lighter.", "search": "The learned potential PET-MAD relaxed 40 starts, which were made by docking it at random sites. It then tried 16 changes to the lowest. Another learned potential relaxed 96 more starts. DFT relaxed 5 of the proposed structures.", "known_errors": ["Against 9 binding energies of H, O and small molecules on Ru, Rh and Ir, derived from measurements, the mean absolute error was 0.33 eV (29% of the mean size) in rev-vdW-DF2, 0.49 (43%) in r²SCAN+rVV10, 0.33 (29%) in optB88-vdW and 0.29 (25%) in RPBE. In rev-vdW-DF2, all of them were too strong. RPBE's error is mostly that of NH₃ and two alkanes, which it binds too weakly or not at all. In rev-vdW-DF2, 7 differences between them of over 0.2 eV (0.61 on average) were 25% off, and 100% had the right sign. So rev-vdW-DF2 missed our pass mark (0.2 eV and 25%, with differences under 50% off and 85% right in sign). Trends between faces are barely tested. No measured case had a halogen, a precursor or a large ligand, or was on Mo or a compound.", "A random 75 early fragments were searched again, about three times as hard and from another seed. In rev-vdW-DF2 that found a state over 0.1 eV lower (3% of a mean formation energy) in 6 of them, by at most 0.8 eV. The larger ones among them had had about 50 to 65 starts on PET-MAD, where later ones have 112."], "first_starts_that_became_something_else_on_PET-MAD": {"SiH* + F*": 3, "SiF* + H*": 2}, "formation_energy_eV": {"reaction": "HF(g) + SiH4(g) → SiHF* + 2 H2(g)", "rev-vdW-DF2": -1.9, "r²SCAN+rVV10": -2.04, "optB88-vdW": -1.92, "RPBE": -1.46, "range": "0.58 eV, 32% of their mean size (0.14 eV without RPBE)", "signs": "agree"}, "in_rev-vdW-DF2": {"bonded": "Si to 2 Si", "bonds_to_the_slab_Å": {"Si2–Si(s)": [2.38, 2.4]}, "own_bonds_Å": {"F1–Si2": 1.62, "Si2–H3": 1.5}, "bader_charge_e": 0.0, "bader_charges_e": {"F1": -0.86, "Si2": 1.5, "H3": -0.64}, "work_function_eV": {"clean": 4.92, "with_it": 5.13}, "largest_move_of_a_slab_atom_Å": 0.15, "wavenumbers_cm-1": "55 106 162 274 292 563 764 814 2092", "poses_and_their_eV_above_it_on_the_structures_mesh": [["Si to 2 Si", 0.0], ["Si to 1 Ni and 1 Si", 0.23], ["Si to 1 Ni and 2 Si", 0.33]], "structure_Å": "F1 0.00 0.00 2.91; Si2 -0.04 0.92 1.58; H3 -0.35 2.30 2.07; Si(s) -1.37 -0.07 -0.16; Si(s) 1.75 0.81 0.03"}, "run_times": ["a search for a fragment's poses with the learned potential PET-MAD (93 atoms): 226 s on 16 vCPUs (AMD EPYC).", "relaxations with a learned potential, and not DFT (93 atoms): 13 s on one shared H100.", "rev-vdW-DF2 relaxation of a slab, 6 runs (90 to 93 atoms): 40 to 188 s each on 16 vCPUs (AMD EPYC, Intel Xeon).", "rev-vdW-DF2 single point on a slab, with a search for lower electronic states, 3 runs (90 to 93 atoms): 27 to 379 s each on 16 vCPUs (AMD EPYC).", "r²SCAN+rVV10 single point on a slab, with a search for lower electronic states, 2 runs (90 to 93 atoms): 126 to 473 s each on 16 vCPUs (AMD EPYC, Intel Xeon).", "optB88-vdW single point on a slab, with a search for lower electronic states, 2 runs (90 to 93 atoms): 44 to 58 s each on 16 vCPUs (AMD EPYC).", "RPBE single point on a slab, with a search for lower electronic states, 2 runs (90 to 93 atoms): 29 to 54 s each on 16 vCPUs (AMD EPYC).", "rev-vdW-DF2 force constants of an adsorbate by finite differences in the DFT code (93 atoms): 366 s on 16 vCPUs (AMD EPYC)."]}